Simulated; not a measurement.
{"property": "capture of carriers at a defect's level", "host": "α-Al₂O₃", "formula": "Al2O3", "space_group": "R-3c", "defect": "an interstitial O next to an interstitial O", "symbol": "O_i–O_i", "level": "(0/-1)", "method": "Every value is calculated by DFT, and not measured, in our plane-wave PAW DFT code. Each is under its method's name: the screened hybrid HSE06; DD-r²SCAN, which is r²SCAN with a share of 1/ε∞ = 0.322 of unscreened exact exchange; the middle-range hybrid HISS; or plain r²SCAN, whose gap is too narrow. The cell has 190 sites, on r²SCAN's lattice, with one mean-value k-point and smooth cutoffs centred on 510 eV (HSE06 and HISS) and 540 eV (DD-r²SCAN and r²SCAN). Each charge's start came from a search of many sites, shapes and spins in r²SCAN and HSE06, on an earlier build. HSE06 relaxed those starts. To find two states that a downhill path joins, one charge's structure is then given the other charge and relaxed. Each method relaxed both states at those spins, and followed each along the line through the minima, with closed shells kept unpolarised. Lower electronic states were searched for at both minima's structures, and not at the other points. The points take a looser SCF tolerance than the default, which moved a test's energy by under 0.2 meV. Where the carrier leaves its orbital on the defect, the difference of the two curves is extended as a straight line. Levels have Kumagai and Oba's correction (Phys. Rev. B 89, 195205), and count from that method's own band edges. The ions beyond the cell are added, as a second vibration that a point charge displaces, to the relaxation energies, Huang–Rhys factors, light, barriers and cross-sections. Cross-sections follow Alkauskas, Yan and Van de Walle (Phys. Rev. B 90, 075202), on each method's anharmonic curves. All take HSE06's electron–phonon coupling with the bands within 26 meV of the edge, uncorrected for the cell's charge, and a point charge's Sommerfeld factor at HSE06's harmonic mean mass. That analysis is by our own code. There is no spin–orbit coupling, dispersion term, vibrational entropy or narrowing of the gap by vibrations.", "lab_check": {"result": "This kind missed most of the marks that were set before it was compared with measurements. Only its levels passed. The figures are HSE06's, mostly for Si, Ge and GaN, and no gate oxide or silicon nitride was checked.", "levels": "Passed in HSE06 and DD-r²SCAN, and missed in the other two. 55 of 57 were found, and missed by 0.13 eV on average (10% of the gap), and by up to 0.67. DD-r²SCAN's missed by 0.13, HISS's by 0.18 and r²SCAN's by 0.28. Differences within a host missed by 0.14 eV, which is 90% of their mean size, though those over 0.2 eV had the right sign in 93% of pairs. The only three in oxides (Ga₂O₃ and ZnO) were all about 0.4 eV too shallow (34 to 71% of their depth). HSE06's gaps of GaN and AlN are 8% too narrow, and the other hybrids' 5 to 16% too wide. Oxides' gaps may be further off.", "relaxation_energies": "Missed. 20 were too large by 0.17 eV on average (53% of the measured mean), as an offset and not a factor, and the other hybrids' were larger still. In GaN about 0.07 eV of that comes from how the measured ones are defined. Changes within a host were good to 28%, and those over 0.1 eV had the right sign in 96% of pairs. Ten phonon energies were 37% too low, largely as they leave out the ions beyond the cell.", "light": "Missed. All 16 energies were too low, by 0.45 eV on average (17%; DD-r²SCAN's missed by 12% and HISS's by 11%) and by up to 1.3 in ZnO, though changes over 0.2 eV within a host all had the right sign. Ten widths in GaN were within 11% on average, but their order was unreliable.", "cross_sections": "Missed badly. 30 of 44 got a value. The 16 that release under three times their relaxation energy were off by a median factor of 10, and by up to 10⁵. The other 14 were off by a median factor of about 6,000, and by up to 10¹⁰ or more, nearly all too low, as were all 7 at attractive centres.", "barriers": "Missed. The cross-sections' own had a value for only 11, which missed by 0.02 eV on average, or as much as their size. Of the 16 classical barriers on the curves, 8 were under 0.1 eV, and the rest were 0.12 to 2.3 eV. So a high barrier or a small cross-section here doesn't show that the real capture is slow."}, "known_error": "A random sample, of 69 levels of 25 defects, was repeated in HSE06 in a cell about twice as large, at one k-point. In gaps over 2 eV the levels moved by 0.3% of the gap on average, the relaxation energies by 1.5% of their mean and the barriers by 5% of theirs. In narrower gaps those were 1.3%, 7% and 27%, the last mostly in a few cases. Cross-sections typically moved under twofold, but at worst by over 10⁵ (in Ge). By the later, fuller set of those repeats, about one in nine distances between the minima, and one in seven Huang–Rhys factors, moved by 10% or more. Searching 26 crossings in all coordinates changed their barriers by about 20% of their mean, and lowered 5 by over 0.1 eV. In a small cell, VASP's HSE06 repeated 172 sums of the two relaxation energies to 0.3% of their mean in the wider gaps, and to 0.5% in the narrower. In one more it ended in another electronic state, and was 55% higher. A barrier that rests on an extended curve is rough. Searching 61 defects again, with three times the random moves, found a lower state at 7 of their 183 stable charges (4%).", "definitions": "Q is the mass-weighted distance along the straight line from the higher charge's minimum (x = 0) to the lower's (x = 1). A charge's relaxation energy is its energy at the other's structure above its own minimum. Its phonon energy is from the cell's curvature along Q about that minimum, and its Huang–Rhys factor counts the phonons in its relaxation. A barrier on the curves is the least classical energy at which the two states meet, with the carrier at its band's edge. Tunnelling or a crossing off the line can make a real activation energy far lower, and a repulsive centre's field adds to it. Marcus's is (released − λ)²/4λ, for the mean relaxation energy λ, where the two are within twofold. A capture is inverted if it releases more than the final charge's relaxation energy. Light's energies are vertical ones, between the level and that band's edge. They're given where they lie in the gap and both charges keep the carrier on the defect, and don't show that it glows. A width is at half height, for a Gaussian. It takes one vibration along the line for all those in the cell, and so is narrower than they would give wherever soft and stiff ones both take part. A cross-section is for direct capture by many phonons alone, into one final structure, and is the coefficient over √(3kT/m), with the density-of-states mass. It leaves out capture through excited or hydrogen-like states, other vibrations, Auger capture and light, so a real one can be far larger. The carrier is taken to be in its band, though many oxides trap holes by themselves. A host's atom between the sites, with an empty site beside it, has sometimes just swung aside by about 1 Å, with its bonds whole. A small v is a vacancy.", "notes_with_values_in_HSE06_unless_they_name_another_method": ["Some of these results are doubtful; see the notes after them."], "band_gap_eV": {"HSE06": 8.11, "DD-r²SCAN": 10.15, "HISS": 9.45, "r²SCAN": 7.15}, "level_above_valence_band_eV": {"HSE06": 4.37, "DD-r²SCAN": 5.39, "HISS": 5.1, "r²SCAN": 3.37}, "distance_between_the_minima_u½Å": {"HSE06": 3.35, "DD-r²SCAN": 3.26, "HISS": 3.28, "r²SCAN": 3.47}, "longest_move_of_an_atom_Å": {"HSE06": 0.47, "DD-r²SCAN": 0.46, "HISS": 0.47, "r²SCAN": 0.48}, "part_of_each_relaxation_energy_from_ions_beyond_the_cell_eV": 0.39, "states": [{"charge": 0, "net_spin_μB": 0, "structure_in_HSE06": "One O lies 0.87 Å from a 4-fold site of O, with 1 O at 1.44 Å and 2 Al at 1.87 to 1.90 Å. One O lies 0.74 Å from a 4-fold site of O, with 1 O at 1.39 Å and 2 Al at 1.76 to 1.88 Å. Those two atoms are 3.74 Å apart. Of the host's other atoms, these have drawn apart: Al–O from 1.97 to 2.76 Å and Al–O from 1.86 to 2.66 Å.", "relaxation_energy_eV": {"HSE06": 2.99, "DD-r²SCAN": 3.34, "HISS": 3.47, "r²SCAN": 2.45}, "phonon_energy_meV": {"HSE06": 55, "DD-r²SCAN": 57, "HISS": 59, "r²SCAN": 50}, "Huang_Rhys_factor": {"HSE06": 51.0, "DD-r²SCAN": 55.0, "HISS": 56.0, "r²SCAN": 45.0}}, {"charge": -1, "net_spin_μB": 1, "structure_in_HSE06": "One O lies between the sites, with 4 Al at 1.85 to 2.37 Å and 4 O at 1.90 to 2.29 Å. One O lies 0.73 Å from a 4-fold site of O, with 1 O at 1.39 Å and 3 Al at 1.81 to 2.24 Å. Those two atoms are 2.29 Å apart. Of the host's other atoms, these have drawn apart: Al–O from 1.97 to 2.78 Å, Al–O from 1.97 to 2.58 Å and Al–O from 1.97 to 2.79 Å.", "relaxation_is_a_rough_one_from_an_extended_curve_in": "HSE06, HISS and r²SCAN", "relaxation_energy_eV": {"HSE06": 4.77, "DD-r²SCAN": 5.15, "HISS": 5.31, "r²SCAN": 4.3}, "phonon_energy_meV": {"HSE06": 52, "DD-r²SCAN": 58, "HISS": 58, "r²SCAN": 46}, "Huang_Rhys_factor": {"HSE06": 87.0, "DD-r²SCAN": 86.0, "HISS": 88.0, "r²SCAN": 89.0}}], "electron_capture": {"reaction": "O_i–O_i(0) + e⁻ → O_i–O_i(-1)", "centre": "neutral", "energy_released_eV": {"HSE06": 3.74, "DD-r²SCAN": 4.76, "HISS": 4.34, "r²SCAN": 3.78}, "barrier_rests_on_an_extended_curve_in": "HSE06, HISS and r²SCAN", "barrier_on_the_curves_eV": {"HSE06": 0.05, "DD-r²SCAN": 0.01, "HISS": 0.04, "r²SCAN": 0.01}, "Marcus's_barrier_eV": {"HSE06": 0.0, "DD-r²SCAN": 0.02, "HISS": 0.0, "r²SCAN": 0.01}, "absorbed_light_that_frees_the_carrier_eV": {"HSE06": 6.73, "DD-r²SCAN": 8.09, "HISS": 7.81, "r²SCAN": 6.23}, "direct_multiphonon_cross_section_at_300_K_cm²": {"HSE06": 6.1e-16, "DD-r²SCAN": 2.2e-15, "HISS": 7.9e-16, "r²SCAN": 2.1e-15}, "its_range_among_the_hybrids_in_decades": 0.6, "in_HSE06": {"coupling_eV_per_u½Å": 0.022, "coupling_taken_at": "O_i–O_i(-1)", "Sommerfeld_factor_at_300_K": 1.0, "coefficient_at_300_K_cm³_per_s": 1.1e-08, "cross_section_cm²": {"150 K": 6.9e-16, "450 K": 5.9e-16}, "its_activation_energy_near_300_K_eV": 0.0}}, "hole_capture": {"reaction": "O_i–O_i(-1) + h⁺ → O_i–O_i(0)", "centre": "attractive", "energy_released_eV": {"HSE06": 4.37, "DD-r²SCAN": 5.39, "HISS": 5.1, "r²SCAN": 3.37}, "Marcus's_barrier_eV": {"HSE06": 0.02, "DD-r²SCAN": 0.08, "HISS": 0.03, "r²SCAN": 0.0}, "emitted_light_eV": {"HSE06": 1.38, "DD-r²SCAN": 2.06, "HISS": 1.64, "r²SCAN": 0.92}, "its_width_at_0_K_eV": {"HSE06": 0.72, "DD-r²SCAN": 0.8, "HISS": 0.81, "r²SCAN": 0.63}, "doubts_on_the_cross_section": "An attractive centre often captures much faster through its hydrogen-like states.", "direct_multiphonon_cross_section_at_300_K_cm²": {"HSE06": 6.1e-18, "DD-r²SCAN": 1.3e-20, "HISS": 1.7e-18, "r²SCAN": 1.4e-16}, "its_range_among_the_hybrids_in_decades": 2.7, "in_HSE06": {"coupling_eV_per_u½Å": 0.037, "coupling_taken_at": "O_i–O_i(-1)", "Sommerfeld_factor_at_300_K": 15.0, "coefficient_at_300_K_cm³_per_s": 4.9e-11, "cross_section_cm²": {"150 K": 5.8e-18, "450 K": 1.1e-17}, "its_activation_energy_near_300_K_eV": 0.02}}, "agreement_between_methods": {"the_level_lies": {"in the gap's upper half": "HSE06, DD-r²SCAN and HISS", "in the gap's lower half": "r²SCAN"}, "the_lower_barrier_on_the_curves_is": {"the electron's": "HSE06, DD-r²SCAN, HISS and r²SCAN"}, "the_electron's_capture_is": {"not inverted": "HSE06, DD-r²SCAN, HISS and r²SCAN"}, "the_hole's_capture_is": {"inverted": "HSE06, DD-r²SCAN, HISS and r²SCAN"}, "range_of_λ_among_the_hybrids_as_percent_of_its_mean": 12}, "atoms_in_HSE06": {"orbital_that_takes_the_carrier": "By Löwdin's projections at x = 0.5 and one k-point, which can make like atoms differ, it has 45% on O1 (mostly p) and 43% on O4 (mostly p), and 0% on the half of the atoms that is furthest from the defect.", "bonds_and_near_distances_that_change_most_Å_from_0_to_-1": ["O1–O4 1.437 → 1.898", "O1–Al5 2.321 → 1.921", "O9–Al4 2.164 → 2.412", "Al5–O10 1.889 → 2.135", "Al6–O4 2.113 → 1.907", "O8–Al6 2.170 → 2.365"], "columns": "atom | place at x = 0, in Å from the defect's middle | move to x = 1, in Å | moments at x = 0 and 1, in μB | Bader charges likewise", "nearest_atoms": ["O1 | -1.40 1.17 0.40 | -0.11 -0.12 0.15 | 0.00 0.41 | -0.88 -1.33", "O2 | 1.40 -1.17 -0.40 | -0.09 -0.03 0.04 | 0.00 0.00 | -0.86 -0.88", "O3 | 0.25 -0.43 -0.16 | -0.03 0.07 -0.03 | 0.00 0.00 | -0.95 -0.93", "O4 | -1.77 0.24 -0.64 | -0.04 -0.09 -0.46 | 0.00 0.43 | -0.93 -1.31", "Al1 | 2.71 -0.89 0.75 | -0.04 0.00 0.00 | 0.00 0.00 | 2.59 2.59", "Al2 | 0.14 0.66 1.31 | -0.03 0.05 -0.02 | 0.00 0.01 | 2.59 2.59", "Al3 | 0.12 -2.33 -1.10 | 0.02 -0.05 -0.04 | 0.00 0.00 | 2.60 2.59", "Al4 | -2.32 2.03 -1.02 | 0.08 -0.09 0.12 | 0.00 0.01 | 2.60 2.59", "O5 | -0.55 2.11 2.13 | 0.03 0.03 0.05 | 0.00 0.04 | -1.70 -1.71", "O6 | 3.32 -2.40 -0.15 | -0.02 0.01 0.00 | 0.00 0.00 | -1.71 -1.71", "Al5 | -2.33 -0.94 0.68 | 0.14 0.19 -0.15 | 0.00 0.01 | 2.59 2.60", "O7 | 1.59 -2.33 -2.47 | 0.03 -0.03 0.00 | 0.00 0.00 | -1.72 -1.72", "O8 | 0.88 1.88 -0.16 | -0.02 0.04 0.06 | 0.00 0.00 | -1.71 -1.71", "Al6 | 0.05 0.56 -1.67 | -0.10 -0.06 -0.08 | 0.00 0.01 | 2.58 2.58", "O9 | -3.09 0.66 -2.51 | -0.15 -0.01 -0.17 | 0.00 0.05 | -1.71 -1.68", "O10 | -2.99 -2.14 1.98 | 0.01 0.04 0.00 | 0.00 0.00 | -1.73 -1.72"]}, "curves_in_HSE06": {"columns": "x | Q in u½Å | the cell's energy in eV above its own minimum, of O_i–O_i(0) | of O_i–O_i(-1). Brackets mark a point that the curve leaves out, as one charge's electrons are changing their state there or before it, and a dash one that wasn't obtained.", "points": ["-0.73 | -2.45 | 2.602 | (6.804)", "-0.55 | -1.84 | 1.414 | (5.624)", "-0.37 | -1.24 | 0.618 | (4.834)", "-0.20 | -0.67 | 0.172 | (4.390)", "0.00 | 0.00 | 0.000 | (4.133)", "0.25 | 0.84 | 0.229 | 2.447", "0.50 | 1.68 | 0.829 | 1.039", "0.75 | 2.51 | 1.664 | 0.245", "1.00 | 3.35 | 2.595 | 0.000", "1.19 | 3.97 | 3.295 | 0.120", "1.42 | 4.76 | 4.196 | 0.555", "1.70 | 5.71 | (5.380) | 1.327", "2.05 | 6.85 | – | 2.837"]}, "host_crystal": {"primitive_cell_Å": ["-4.7596 0.0000 0.0000", "2.3798 -4.1219 0.0000", "-2.3798 1.3740 4.3321"], "supercell_matrix": [[-2, -3, -1], [0, 2, -1], [3, 0, -1]], "nearest_image_Å": 12.7, "means_over_directions_in_r²SCAN": {"optical_permittivity": 3.1, "static_permittivity": 10.1, "mean_longitudinal_optical_phonon_meV": 108}, "masses_of_one_band_and_valley_in_HSE06": {"electron": {"density_of_states": 0.38, "harmonic_mean": 0.38}, "hole": {"density_of_states": 2.1, "harmonic_mean": 0.9}}}, "notes_on_the_results": {"notes_with_values_in_HSE06_unless_they_name_another_method": ["This O_i–O_i(0) lies 0.25 eV above the lowest that was found at that charge, and so is metastable. The level between the two charges' lowest states is at 4.63 eV from the valence band's edge.", "At the other charge's structure O_i–O_i(0) has a lower electronic state than the one whose values are given: by 0.10 eV in HSE06 (net spin 0 μB), 0.29 eV in DD-r²SCAN (net spin 0 μB) and 0.22 eV in HISS (net spin 0 μB).", "O_i–O_i(-1) is never the lowest charge (a negative U), by at least 0.57 eV: 0 and -2 are equal at 4.05 eV from the valence band's edge."]}, "run_times": ["HSE06 relaxation and search for lower electronic states in our DFT code, 4 runs (192 atoms): 17 to 21 s each on one H100.", "HSE06 in our DFT code: both charges' relaxations, the points of both curves, and the searches for lower electronic states (192 atoms): 143 s on one H100.", "HSE06 relaxation of the perfect supercell, and band edges in the primitive cell, in our DFT code (190 atoms): 22 s on one H200.", "HSE06 electron–phonon couplings with the band edges in our DFT code (192 atoms): 77 s on one H100.", "DD-r²SCAN in our DFT code: both charges' relaxations, the points of both curves, and the searches for lower electronic states (192 atoms): 219 s on one H100.", "DD-r²SCAN relaxation of the perfect supercell, and band edges in the primitive cell, in our DFT code (190 atoms): 14 s on one H200.", "HISS in our DFT code: both charges' relaxations, the points of both curves, and the searches for lower electronic states (192 atoms): 234 s on one H100.", "HISS relaxation of the perfect supercell, and band edges in the primitive cell, in our DFT code (190 atoms): 28 s on one H200.", "r²SCAN in our DFT code: both charges' relaxations, the points of both curves, and the searches for lower electronic states (192 atoms): 839 s on 32 vCPUs (Intel Xeon 6975P-C).", "r²SCAN relaxation of the perfect supercell, and band edges in the primitive cell, in our DFT code (190 atoms): 12 s on 32 vCPUs (AMD EPYC)."]}